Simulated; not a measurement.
{"formula": "Cd5SeS4", "space_group": "R3m", "property": "orbital make-up of the electronic states", "method": {"name": "r²SCAN+rVV10, with Löwdin's projections of the states", "program": "our DFT code", "known_error": "In our tests on 61 crystals, our DFT code and VASP agreed within 0.05 eV on a centre and 1 point on a share nine times in ten, but another choice of orbitals often changes a share by 10 to 60% of itself, and typically moves a centre by 0.1 eV, or by 0.3 for an early metal's d and 0.7 for a metal's p."}, "notes": ["Our DFT code projects the states on free atoms' orbitals, made orthogonal by Löwdin's method, and our own script averages over energy, so counts and shares are approximate.", "A shell's centre is the mean energy of the middle 80% of its filled states, over all its element's atoms, and its marks are the means around their 10% and 90% points. Its count includes its share of the bonds, so a formally empty shell has one too.", "In our tests against measurement (in arXiv:1505.05245 and arXiv:2007.11150), r²SCAN put the d states of Zn and Cd 1.6 to 3.2 eV too high.", "Energies are from the valence-band top, and states are counted down to −17 eV. A shell may have gaps between its marks, so its centre is a mean and needn't be a level. Weight in a distant band can pull a mark far out, and the centre too.", "The shares of the highest filled and the lowest empty state are means over any states that are degenerate with them. Those within 0.3 eV can differ, since a flatter band nearby can outweigh that state.", "These states are calculated without spin–orbit coupling, which would split Se 4p.", "The remaining notes are on the crystal's structure and ground state.", "The gap in r²SCAN+rVV10 is typically 20 to 30% too narrow, by our tests."], "caution": "Some of these results are doubtful; see the notes after them.", "structure": {"cell": {"a": 4.171, "c": 51.133}, "sites": [["Cd", "3a", 0, 0, 0], ["Cd", "3a", 0, 0, 0.1965], ["Cd", "3a", 0, 0, 0.3987], ["Cd", "3a", 0, 0, 0.5955], ["Cd", "3a", 0, 0, 0.7976], ["Se", "3a", 0, 0, 0.6471], ["S", "3a", 0, 0, 0.0494], ["S", "3a", 0, 0, 0.2461], ["S", "3a", 0, 0, 0.4483], ["S", "3a", 0, 0, 0.8472]], "relaxed_in": "r²SCAN+rVV10", "starting_structure": "a calculated one from the Alexandria database"}, "values": {"filled_shells": {"Cd 4d": {"electrons_per_atom": 10.0, "centre_eV": -7.86, "lower_mark_eV": -8.1, "upper_mark_eV": -7.3}, "Se 4p": {"electrons_per_atom": 5.2, "centre_eV": -1.94, "lower_mark_eV": -4.7, "upper_mark_eV": -0.6}, "S 3p": {"electrons_per_atom": 5.2, "centre_eV": -2.34, "lower_mark_eV": -5.1, "upper_mark_eV": -1.0}}, "shares_within_0.3_eV_of_the_valence_band_top_percent": {"Se 4p": 73, "S 3p": 19, "Cd 4d": 6, "the rest": 2}, "shares_within_0.3_eV_of_the_conduction_band_bottom_percent": {"S 3p": 7, "Se 4p": 2, "the rest": 91}, "shares_of_the_highest_filled_state_percent": {"Se 4p": 79, "S 3p": 13, "Cd 4d": 6, "the rest": 2}, "shares_of_the_lowest_empty_state_percent": {"the rest": 100}}, "ground_state": {"method": "r²SCAN+rVV10", "program": "our DFT code", "energy_above_hull_meV_per_atom": 7, "magnetic_order": "none"}, "notes_on_the_results": {"notes": ["The rest of the states lies in shells that aren't named, such as most elements' outer s, or in no orbital, as between the atoms. At the conduction-band bottom it is so large that the named shells are a poor description. Most metals' empty p shells aren't projected on, so their neighbours' counts and shares take in part of that weight."]}, "run_times": {"this_property": ["Our DFT code, r²SCAN+rVV10 single point with density of states (10 atoms, 7×7×7 k-mesh, 15×15×15 k-mesh for the density of states): 66 s on 16 vCPUs (AMD EPYC)."]}}